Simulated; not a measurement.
{"formula": "Sm2O3", "space_group": "P-3m1", "property": "electric field gradients and quadrupole couplings", "method": {"name": "r²SCAN", "program": "our DFT code", "known_error": "In our tests on 74 crystals, 83 quadrupole couplings of various elements lay typically 10% from the measured ones, and within 25% four times in five, though small ones can be far off."}, "notes": ["The gradients are for atoms at rest. Vzz is the tensor's principal value of largest size. A coupling is the size of eQVzz/h, for the isotope's tabulated quadrupole moment Q (Stone, IAEA, INDC(NDS)-0833, 2021). A site's number counts its element's sites in the structure's order.", "Any hyperfine field from the 4f moments of Sm is left out.", "The remaining notes are on the crystal's structure and ground state.", "A real form can lie above another if it is made at high pressure or temperature. DFT can also misrank two forms, as r²SCAN puts rutile above anatase, and hcp Co above bcc.", "Sm is calculated as trivalent, with its 4f electrons held in the core, so their moment and levels are left out. Its PAW file is pslibrary's, regenerated with an added f projector that was set by agreement with VASP.", "Sm's empty 4f level may really lie below the conduction band, and narrow the gap.", "The gap in r²SCAN is usually too narrow, unless a real 4f level lies inside it."], "caution": "The crystal's structure or ground state is in some doubt; see the notes after the results.", "structure": {"cell": {"a": 3.777, "c": 5.941}, "sites": [["Sm", "2d", "1/3", "2/3", 0.2483], ["O", "1a", 0, 0, 0], ["O", "2d", "1/3", "2/3", 0.6456]], "relaxed_in": "r²SCAN", "starting_structure": "a calculated one from the Materials Project"}, "values": {"sites": {"Sm": {"Vzz_1e21_V_per_m2": null}, "O1": {"Vzz_1e21_V_per_m2": -1.76, "asymmetry": 0.0, "Vzz_axis": "along c", "isotope": "17O", "quadrupole_coupling_size_MHz": 1.09, "highest_NQR_line_MHz": 0.327}, "O2": {"Vzz_1e21_V_per_m2": 0.54, "asymmetry": 0.0, "Vzz_axis": "along c (towards a neighbouring Sm)", "isotope": "17O", "quadrupole_coupling_size_MHz": 0.333, "highest_NQR_line_MHz": 0.1}}}, "ground_state": {"method": "r²SCAN", "program": "our DFT code", "energy_above_hull_meV_per_atom": 18, "magnetic_order_without_4f_moments": "none"}, "notes_on_the_results": {"notes": ["In 10²¹ V/m², Vzz comes out as +13.6 (asymmetry 0.00) at Sm. That isn't given as a value, since the 4f electrons are frozen as a round shell, which leaves out their own gradient.", "By Löwdin's projections, O1's p orbital along the axis of Vzz holds 1.71 electrons, and the two across it 1.67 each on average; O2's p orbital along the axis of Vzz holds 1.65 electrons, and the two across it 1.66 each on average. These counts move charge from anions to cations, so they compare only between sites with like neighbours, and to about 0.03 electron. In our tests an imbalance of under 0.2 electron followed the gradient poorly.", "The remaining notes are on the crystal's structure and ground state.", "The crystal lies 18 meV per atom above another structure of this formula, a measured one (COD 1537836) in space group Ia-3."]}, "run_times": {"this_property": ["Our DFT code, r²SCAN single point with electric field gradients (5 atoms, 700 k-points): 6 s on 4 vCPUs (AMD EPYC).", "Our DFT code, r²SCAN single point (5 atoms, 700 k-points): 6 s on 4 vCPUs (AMD EPYC).", "Together these used 48 vCPU-seconds."]}}